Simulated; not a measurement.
{"formula": "Ta2Ni3Al", "space_group": "P6_3/mmc", "property": "a calculation that gave no result", "of": {"calculation": "magnetocrystalline anisotropy", "settings": {"functional": "r2SCAN", "self-consistent": false}}, "method": {"name": "magnetocrystalline anisotropy, for the crystal as relaxed in r²SCAN", "program": "dft"}, "notes": ["The remaining notes are on the crystal's structure and ground state.", "The magnetic orders were compared without spin–orbit coupling, which is strong on Ta, and can change which is lowest."], "caution": "The crystal's structure or ground state is in some doubt; see the notes after the results.", "structure": {"cell": {"a": 4.871, "c": 7.722}, "sites": [["Ta", "4f", "1/3", "2/3", 0.0643], ["Ni", "6h", 0.8289, 0.6578, 0.25], ["Al", "2a", 0, 0, 0]], "relaxed_in": "r²SCAN", "starting_structure": "a calculated one from the Alexandria database"}, "ground_state": {"method": "r²SCAN", "program": "dft", "energy_above_hull_meV_per_atom": 37, "magnetic_order": "ferromagnetic"}, "notes_on_the_results": {"notes": ["The anisotropy is not settled, since the spins' response to spin–orbit coupling could not be solved.", "The remaining notes are on the crystal's structure and ground state.", "DFT often gives a metal weak moments that the real one lacks, so this one's may not be real."]}, "run_times": {"this_calculation": ["r²SCAN single point with force-theorem magnetic anisotropy, stopped by an error (12 atoms, 320 k-points, spin-polarised): 37 s on 16 vCPUs (Intel Xeon)."]}}